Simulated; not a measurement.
{"material": "amorphous Si₅₉B₂₃Ti₁₈ oxide", "nominal_atomic_percent": {"B": 7.97, "O": 65.34, "Si": 20.45, "Ti": 6.24}, "how_its_cells_were_made": "The learned potential PET-MAD-S 1.6 cooled 6 melts of about 100 atoms (starting temperature 4200 to 4500 K) at 120 K/ps, with its pressure corrected to DFT's, to 45% of their starting temperature, and then to 300 K in a few ps. VASP, in r²SCAN+rVV10 without spin, then relaxed each glass's atoms and volume at 0 K. Springs kept the hot anions from pairing. So fast a quench leaves more disorder than a real glass has, and the composition may really crystallise or unmix.", "cell": "Number 1 of 6. One cell's values scatter about the glass's.", "atoms_in_the_cell": {"B": 8, "O": 64, "Si": 20, "Ti": 6}, "structure": {"method": "A learned potential's quench, last relaxed in r²SCAN+rVV10 by our DFT code.", "cubic_cell_side_angstrom": 11.27, "positions_angstrom": {"B": [[9.95, 6.26, 6.73], [1.4, 7.37, 0.95], [6.34, 8.02, 0.28], [1.86, 0.93, 2.52], [6.49, 1.27, 1.19], [2.82, 5.28, 9.38], [9.51, 10.64, 3.18], [5.05, 1.37, 8.6]], "O": [[10.81, 10.61, 8.73], [8.35, 5.98, 9.54], [8.49, 5.35, 3.73], [5.07, 8.01, 11.02], [0.83, 1.63, 3.06], [4.15, 5.54, 9.49], [6.52, 4.35, 8.67], [8.53, 3.32, 10.02], [4.63, 2.57, 9.09], [11.2, 1.07, 6.77], [4.6, 2.73, 5.46], [1.65, 0.4, 9.51], [9.73, 2.72, 1.03], [6.61, 4.88, 11.17], [2.26, 6.76, 3.36], [11.03, 6.05, 3.79], [1.29, 2.85, 5.33], [4.67, 5.01, 7.05], [3.18, 9.24, 8.07], [10.41, 3.51, 3.94], [5.2, 0.92, 0.99], [7.37, 9.19, 5.98], [3.12, 1.51, 2.47], [5.94, 9.47, 3.78], [7.52, 0.52, 1.63], [10.57, 6.2, 7.94], [4.92, 7.09, 3.6], [1.83, 6.13, 9.01], [2.34, 1.97, 7.6], [3.87, 10.95, 5.86], [9.39, 7.4, 6.22], [3.23, 7.91, 5.46], [6.32, 4.66, 5.07], [1.1, 10.02, 6.51], [4.44, 0.28, 9.21], [4.48, 3.46, 1.08], [8.32, 8.45, 8.32], [2.86, 1.76, 11.19], [6.25, 4.79, 2.46], [9.74, 10.02, 6.54], [3.68, 5.2, 4.8], [1.64, 10.94, 2.04], [6.53, 8.02, 1.64], [8.52, 9.98, 3.81], [4.09, 8.94, 1.99], [5.81, 1.18, 7.51], [3.06, 9.7, 10.99], [6.61, 0.33, 4.99], [7.37, 8.05, 10.68], [0.74, 6.23, 1.36], [6.91, 2.61, 1.05], [2.31, 3.99, 9.6], [10.88, 4.32, 10.37], [10.46, 9.92, 2.52], [2.67, 7.22, 0.46], [6.15, 6.91, 8.47], [0.85, 8.6, 1.08], [0.31, 3.59, 7.67], [9.57, 0.74, 3.22], [11.14, 10.8, 0.1], [7.69, 2.89, 3.56], [9.9, 5.12, 5.96], [1.47, 4.21, 3.01], [10.66, 1.72, 10.01]], "Si": [[9.93, 5.02, 4.36], [5.41, 8.37, 2.76], [3.71, 8.45, 0.5], [5.36, 5.47, 8.42], [7.57, 4.6, 9.87], [7.17, 4.41, 3.73], [1.06, 5.78, 2.88], [8.72, 8.77, 6.77], [7.14, 10.09, 4.64], [3.9, 1.92, 1.11], [0.06, 0.26, 9.95], [9.98, 3.02, 10.72], [7.54, 7.37, 9.22], [4.81, 4.34, 5.59], [0.39, 10.09, 1.46], [0.96, 2.35, 6.84], [6.0, 3.99, 1.1], [0.71, 3.04, 3.85], [3.53, 6.75, 4.36], [11.05, 10.76, 7.12]], "Ti": [[5.15, 1.0, 5.83], [0.35, 4.98, 8.83], [3.05, 10.44, 9.4], [8.62, 1.94, 2.3], [2.84, 2.27, 9.39], [2.85, 9.5, 6.33]]}}, "density": {"method": "The volume that VASP's r²SCAN+rVV10 gave after the learned potential's quench.", "known_error": "It was 4% from the measured density (root mean square) in 45 oxide glasses and dense films.", "g_per_cm3": 2.27}, "thermal_conductivity": {"method": "Calculated by the harmonic theory of Allen and Feldman, in r²SCAN+rVV10 without spin, by our plane-wave PAW DFT code. That relaxed the cell's atoms again at its volume, to 0.003 eV/Å, and found its force constants by perturbation theory, at 500 eV and Γ. They were interpolated to 4×4×4 wavevectors, with the long-ranged forces of the Born charges. A mode's diffusivity sums its couplings to the others by the heat flux, and we gave that sum's delta function a Gaussian's standard deviation of 1.6 meV, which is four spacings of the lower half of the modes. The modes have Bose–Einstein statistics, and the structure is frozen at every temperature. Anharmonicity, the long free paths of sound waves, any electrons' heat and a film's interfaces are left out.", "known_error": "It usually reads low, and it failed its check on films. For about 55 bulk oxide glasses at room temperature, it gave a median 0.8 of the measured value, and 0.65 to 1.1 for eight in ten. About a quarter of those were measured as diffusivities, which we multiplied by our own heat capacities. For 19 oxide and nitride films the median was 0.8 too, but that range was 0.5 to 1.6, and it predicted the changes between one laboratory's films no better than assuming none. In–Zn and In–Ga–Zn oxides read 0.45 to 0.75, and no oxide of Hf or Zr could be checked. Other temperatures are nearly unchecked, and the cold values can be much lower still, as Si₃N₄'s was at 100 K.", "at_300_k_w_per_m_k": 0.71, "along_x_y_and_z_at_300_k_w_per_m_k": [0.761, 0.668, 0.702], "by_temperature_w_per_m_k": {"100 K": 0.378, "150 K": 0.505, "200 K": 0.594, "250 K": 0.659, "300 K": 0.71, "400 K": 0.783, "500 K": 0.831, "600 K": 0.863}}, "dielectric_response": {"method": "Perturbation theory in r²SCAN+rVV10 by our DFT code, on a shifted 2×2×2 mesh, with the ions' part from the harmonic modes at Γ. One soft mode can dominate that part in a cell.", "known_error": "These weren't themselves checked against measurements. In 356 oxide cells both constants were a median 2% above those of a method in VASP, whose static constant erred by about 25% against measured oxides. That one was 1.6 to 1.8 times too high for five of nine films with much La or Zr, and only 0.4 to 0.6 of the four highest measured constants, those of Nb₂O₅, SrTa₂O₆, LaLuO₃ and a bismuth borate.", "electronic_dielectric_constant": 2.41, "static_dielectric_constant": 4.5, "mean_born_charges_e": {"B": 2.27, "O": -1.68, "Si": 3.37, "Ti": 3.7}}, "run_times": ["r²SCAN+rVV10 relaxation, perturbation theory with a field and Allen–Feldman sums in our DFT code (98 atoms): 496 s on 16 vCPUs (AMD EPYC)."]}